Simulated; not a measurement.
{"property": "XPS core-level shifts at a defect", "host": "wurtzite GaN", "formula": "GaN", "space_group": "P6_3mc", "defect": "Li on a site of Ga next to a vacancy of N", "symbol": "Li_Ga–v_N(-1)", "charge": -1, "series": ["Core-level shifts of Li in wurtzite GaN", "Core-level shifts of the host's atoms around a guest on a site of Ga next to a vacancy of N in wurtzite GaN"], "method": "Every value is calculated by DFT, and not measured, in the plane-wave PAW program VASP 6.6.1. The cell has 156 sites, on a lattice from r²SCAN in our DFT code, with one mean-value k-point, a cutoff of 410 eV, a finer grid for the density than usual and the PAW files Ga_d_GW, Li_GW and N. The start is the lowest state of this charge in an earlier search of many sites, shapes and spins, in r²SCAN and HSE06. Its relaxation is in the meta-GGA r²SCAN, as a closed shell. That state's bonds, charges and core levels are used to choose at most three atoms, within 5.5 Å of the defect. On that structure, r²SCAN, the screened hybrid HSE06 and the GGA PBEsol give each one's binding energy as the difference of two total energies (ΔSCF), without and with a whole core hole. Its electron leaves the cell, the valence electrons relax, and the atoms and the other core electrons are held. The hole has no spin, and there is no spin–orbit coupling. Such an energy holds a constant of the PAW file, so only its shift is given, from a reference in the same supercell. Our own code aligns each cell with the perfect one by its far atoms' core levels, and takes out the potential of a charged defect's images, as Kumagai and Oba's point charges (Phys. Rev. B 89, 195205) in the crystal's calculated static permittivity. Bader charges are from critic2, with the smooth valence density summed in the whole density's basins, so they can differ from all-electron ones. The warm-ups start from neutral atoms' density, which in a charged cell draws a harmless warning from VASP's mixer (BRMIX).", "definitions": "A positive shift is to a higher binding energy. It's that between two peaks of one sample, with one Fermi level, in the limit of few defects. A defect that moves the Fermi level also moves all the peaks together, which isn't counted. A charged defect's own potential is counted, with no screening by free carriers or by a nearby defect of the other sign. The initial-state part is from the Kohn–Sham core level in the ground state, and the screening part is the rest, which is negative where the electrons screen the hole better than at the reference. The final state is the one that an SCF with a closed shell reached, and there are no satellites, widths or intensities. Few atoms lie beside a dilute defect, so a shift doesn't show that its peak could be seen. A small v is a vacancy.", "lab_check": "This method missed its lab check, whose mark was a mean miss of 25%. On 36 shifts of a host's atom with one or two known bonds changed, r²SCAN's mean miss was 0.63 eV, or 56% of the measured shifts' mean size (59% in HSE06 and 52% in PBEsol). Of the 34 that were measured at 0.3 eV or more, it gave 33 the right sign and 1 almost no shift, but it gave the smaller shift of Si–H in silicon the wrong sign. All are lines of O, C, Si, Ge or As, so no metal's line was checked, and none was measured at a lone defect in a bulk crystal. They are of the same bond at a surface, at an interface or in a film, where its strain, screening and charge differ. Our shift was too large in 13 of the 14 where our defect was charged (mostly O–H), and too small in 15 of the 22 where it was neutral. On 6 shifts between two forms of a guest, mostly in heavily doped or implanted samples, r²SCAN's mean miss was 2.55 eV (89%), with every sign right. Most of that miss is from two shifts in SiO₂ between forms of opposite charge, which it made about 2.5 times too large.", "known_error": "In our tests in r²SCAN, a cell about twice as large moved 35 shifts at 16 charged defects by a mean 0.02 eV (1.5% of their mean size) and at most 0.08, and 12 shifts at 6 neutral ones by a mean 0.04 eV (6%) and at most 0.15, at a deep defect in silicon. A cutoff of 600 eV with harder PAW files for the light elements moved 20 shifts by a mean 0.01 eV (0.7%). Like atoms' core levels in the perfect cells differ by up to 0.04 eV, and mostly by under 0.01, so a shift of under 0.1 eV means little. Searching 61 defects again, with three times the random moves, found a lower state at 7 of their 183 stable charges (4%).", "notes": ["Any electrons in the empty site are counted in its neighbours' Bader charges, and can be shared out unevenly among like atoms, so only their sum is reliable."], "lines": [{"line": "Li 1s", "atom": "Li1", "which": "the defect's own Li", "neighbours_in_r²SCAN": "3 N at 1.95 Å", "Bader_charge_in_r²SCAN_e": 0.83, "against": "the line of Li_Ga(-2) in the same crystal", "shift_eV": {"r²SCAN": 0.96, "HSE06": 0.97, "PBEsol": 0.94}, "agreement_between_methods": "The three methods agree on the sign. They span 0.03 eV, or 3% of their mean size.", "parts_in_r²SCAN_eV": {"initial_state": 0.99, "screening": -0.03}, "alignment_and_images_included_in_r²SCAN_eV": 0.3, "reference_sites_in_r²SCAN": [{"neighbours": "4 N at 2.03 to 2.04 Å", "Bader_charge_e": 0.83}]}, {"line": "N 1s", "atom": "N5", "which": "the N whose bonds the defect changes most, or one of several such, which is on or near a site of its own, 2.0 Å from the nearest part of the defect", "neighbours_in_r²SCAN": "3 Ga at 1.88 to 1.90 Å and 1 Li at 1.95 Å", "Bader_charge_in_r²SCAN_e": -1.67, "against": "the line of N in the perfect crystal", "shift_eV": {"r²SCAN": -1.34, "HSE06": -1.38, "PBEsol": -1.31}, "agreement_between_methods": "The three methods agree on the sign. They span 0.07 eV, or 5% of their mean size.", "parts_in_r²SCAN_eV": {"initial_state": -1.42, "screening": 0.08}, "alignment_and_images_included_in_r²SCAN_eV": -0.44, "reference_sites_in_r²SCAN": [{"neighbours": "4 Ga at 1.95 Å", "Bader_charge_e": -1.61}]}, {"line": "Ga 2p", "atom": "Ga3", "which": "the Ga whose bonds the defect changes most, or one of several such, which is on or near a site of its own, 1.9 Å from the nearest part of the defect", "neighbours_in_r²SCAN": "3 N at 1.96 to 1.97 Å", "Bader_charge_in_r²SCAN_e": 1.19, "against": "the line of Ga in the perfect crystal", "shift_eV": {"r²SCAN": -0.15, "HSE06": -0.1, "PBEsol": -0.16}, "agreement_between_methods": "The three methods don't settle the sign, as at least one is within 0.1 eV of zero. They span 0.06 eV, or 44% of their mean size.", "parts_in_r²SCAN_eV": {"initial_state": 0.21, "screening": -0.36}, "alignment_and_images_included_in_r²SCAN_eV": -0.44, "reference_sites_in_r²SCAN": [{"neighbours": "4 N at 1.95 Å", "Bader_charge_e": 1.61}]}], "structure_in_r²SCAN": {"shape": "One Li lies on a 4-fold site of Ga, with 3 N at 1.95 Å. A 4-fold site of N is empty, 2.19 Å from the Li.", "largest_force_eV_per_Å": 0.03, "triplet_above_the_closed_shell_at_this_structure_and_k_point_eV": 2.7, "nearest_and_most_shifted_atoms": {"columns": "atom, x, y and z (Å from the defect's middle), Bader charge (e), and initial-state shift (eV; Ga 2p, Li 1s and N 1s) from its own site in the perfect crystal, or for one of the defect's own atoms from its reference", "rows": ["Li1 0.000 -0.001 -1.093 +0.83 +0.99", "Ga2 1.510 -0.872 1.720 +1.19 +0.21", "Ga3 -1.510 -0.871 1.722 +1.19 +0.21", "Ga4 -0.002 1.746 1.722 +1.20 +0.22", "N5 -1.651 -0.952 -1.513 -1.67 -1.42", "N6 0.000 1.906 -1.512 -1.67 -1.41", "N7 1.653 -0.953 -1.512 -1.67 -1.41", "Ga8 -0.003 1.835 -3.412 +1.60 -0.60", "Ga9 1.592 -0.915 -3.413 +1.60 -0.60", "Ga10 -1.591 -0.917 -3.413 +1.60 -0.61", "N11 0.000 -0.001 -4.091 -1.61 -0.48", "N12 1.574 2.722 1.095 -1.60 -0.21", "N13 3.143 0.002 1.096 -1.60 -0.20", "N14 -3.143 0.002 1.095 -1.60 -0.20", "N15 -1.570 -2.722 1.095 -1.60 -0.21", "N16 -1.575 2.724 1.095 -1.60 -0.21", "Ga17 -1.585 -2.721 -0.876 +1.61 -0.62", "Ga18 -1.566 2.734 -0.877 +1.61 -0.61", "Ga19 1.567 2.733 -0.878 +1.61 -0.61", "Ga20 1.589 -2.723 -0.877 +1.61 -0.62", "Ga21 3.152 -0.013 -0.876 +1.61 -0.62"]}, "references": {"Li_Ga(-2)": "One Li lies on a 4-fold site of Ga, with 4 N at 2.03 to 2.04 Å."}, "primitive_cell_Å": ["3.1839 0.0000 0.0000", "-1.5920 2.7574 0.0000", "0.0000 0.0000 5.1846"], "supercell_matrix": [[3, -1, 1], [-2, -3, 2], [1, -2, -2]], "nearest_image_Å": 12.6}, "run_times": ["r²SCAN relaxation in VASP, with core levels and a triplet's single point, 2 runs (155 to 156 atoms): 1,032 to 1,083 s each on 16 vCPUs (AMD EPYC, Intel Xeon).", "r²SCAN relaxation of the perfect cell in VASP, with core levels (156 atoms): 701 s on 16 vCPUs (AMD EPYC).", "r²SCAN single point in VASP, and its Bader charges in critic2, 3 runs (155 to 156 atoms): 462 to 645 s each on 16 vCPUs (AMD EPYC, Intel Xeon).", "r²SCAN single points without a core hole and with each, in VASP, from a semilocal warm-up, 4 runs (155 to 156 atoms): 970 to 2,107 s each on 16 vCPUs (AMD EPYC, Intel Xeon).", "HSE06 single point without a core hole, in VASP, from a semilocal warm-up, 3 runs (155 to 156 atoms): 2,556 to 3,015 s each on 16 vCPUs (AMD EPYC).", "HSE06 single point with a core hole, in VASP, from a semilocal warm-up, 6 runs (155 to 156 atoms): 1,786 to 3,685 s each on 16 vCPUs (AMD EPYC, Intel Xeon).", "PBEsol single points without a core hole and with each, in VASP, from a semilocal warm-up, 4 runs (155 to 156 atoms): 486 to 1,189 s each on 16 vCPUs (AMD EPYC).", "PBEsol single point without a core hole, in VASP, from a semilocal warm-up (156 atoms): 181 s on 16 vCPUs (Intel Xeon)."]}